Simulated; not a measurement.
{"fragment": "CHCHCHCHCHO", "formula": "C5H5O", "face": "Ru(0001)", "about": "Part of a network of reactions for the thermal atomic layer deposition of Ru on itself. The slab was cut from the crystal at rev-vdW-DF2's lattice (a = 2.711, c = 4.276 Å), and is 6.4 Å thick, with its lowest 50% of atoms held. In rev-vdW-DF2's tests of this slab with Cl, CO and an adatom, a finer k-mesh than the energies' moved an energy of adsorption by up to 0.01 eV (0.5%), a wider cell (where the site was the same) by 0.01 eV (0.6%), and more held layers by 0.07 eV (3.3%), where the percentages are of those energies' mean size.", "method": "Plane-wave PAW DFT. rev-vdW-DF2 made the structures and vibrations, from starts that learned potentials proposed, and r²SCAN+rVV10, optB88-vdW and RPBE are single points on those structures. optB88-vdW is close kin to rev-vdW-DF2, so their agreement shows little, and RPBE has no dispersion, so it binds large fragments too weakly. A star marks what is adsorbed. Each fragment is alone in its cell on a clean face, where a film that grows is crowded and rough. Energies are electronic, with no zero-point energy unless they say so. The slab is Ru64, with its lowest 32 atoms held, in a cell of 1.02 nm² by 22.5 Å, with a dipole correction. Its k-mesh is 2×2 shifted for structures and 3×3 shifted for energies, which are extrapolated from a Gaussian smearing of 0.2 eV. Each energy had a search for lower electronic states. rev-vdW-DF2's also tested for a magnet, and the other methods have spin only where it found one. Free molecules and solids were relaxed in rev-vdW-DF2 too, in cells and meshes of their own, and each method has one cutoff for them and the slab. Atoms count as bonded within 1.22 times the sum of their covalent radii plus 0.1 Å, and hollows of different stacking aren't told apart. Wavenumbers are with the slab held still, so by the reduced mass the stretch of a bond to one of its atoms is too low, by up to about half where that atom is much the lighter.", "search": "The learned potential PET-MAD relaxed 64 starts, which were made by docking it at random sites. It then tried 32 changes to the lowest. Another learned potential relaxed 96 more starts. DFT relaxed 5 of the proposed structures.", "known_errors": ["Against 9 binding energies of H, O and small molecules on Ru, Rh and Ir, derived from measurements, the mean absolute error was 0.33 eV (29% of the mean size) in rev-vdW-DF2, 0.49 (43%) in r²SCAN+rVV10, 0.33 (29%) in optB88-vdW and 0.29 (25%) in RPBE. In rev-vdW-DF2, all of them were too strong. RPBE's error is mostly that of NH₃ and two alkanes, which it binds too weakly or not at all. In rev-vdW-DF2, 7 differences between them of over 0.2 eV (0.61 on average) were 25% off, and 100% had the right sign. So rev-vdW-DF2 missed our pass mark (0.2 eV and 25%, with differences under 50% off and 85% right in sign). Trends between faces are barely tested. No measured case had a halogen, a precursor or a large ligand, or was on Mo or a compound.", "A random 75 early fragments were searched again, about three times as hard and from another seed. In rev-vdW-DF2 that found a state over 0.1 eV lower (3% of a mean formation energy) in 6 of them, by at most 0.8 eV. The larger ones among them had had about 50 to 65 starts on PET-MAD, where later ones have 112."], "first_starts_that_became_something_else_on_PET-MAD": {"CHCCHCHCHO* + H*": 2, "cyclo[CH(CHCHO)CHCH]*": 1}, "formation_energy_eV": {"reaction": "5 CH4(g) + H2O(g) → CHCHCHCHCHO* + 8.5 H2(g)", "rev-vdW-DF2": 3.88, "r²SCAN+rVV10": 4.26, "optB88-vdW": 4.01, "RPBE": 6.27, "range": "2.39 eV, 52% of their mean size (0.38 eV without RPBE)", "signs": "agree"}, "in_rev-vdW-DF2": {"bonded": "C to 3 Ru; C to 1 Ru (×3); C to 2 Ru; H to 1 Ru; O to 1 Ru", "bonds_to_the_slab_Å": {"C1–Ru(s)": [2.06, 2.23, 2.38], "C3–Ru(s)": [2.19], "C5–Ru(s)": [2.38, 2.44], "H6–Ru(s)": [1.97], "C7–Ru(s)": [2.2], "C9–Ru(s)": [2.52], "O11–Ru(s)": [2.06]}, "own_bonds_Å": {"C1–C3": 1.43, "C3–C5": 1.45, "C5–H6": 1.15, "C5–C7": 1.45, "C7–C9": 1.43, "C9–O11": 1.31}, "bader_charge_e": -0.95, "bader_charges_e": {"C1": -0.36, "C3": -0.09, "C5": -0.16, "C7": -0.12, "C9": 0.62, "O11": -1.06}, "work_function_eV": {"clean": 5.3, "with_it": 4.63}, "d_band_centre_of_the_bonded_atoms_when_clean_eV": -1.46, "largest_move_of_a_slab_atom_Å": 0.08, "wavenumbers_cm-1": "120 122 184 235 251 317 339 401 439 455 523 543 671 723 762 825 848 939 988 1045 1076 1150 1181 1206 1234 1340 1377 1403 2451 2682 2863 3017 3051", "poses_and_their_eV_above_it_on_the_structures_mesh": [["C to 3 Ru; C to 1 Ru (×3); C to 2 Ru; H to 1 Ru; O to 1 Ru", 0.0], ["C to 3 Ru; H to 1 Ru; C to 1 Ru (×4); O to 1 Ru", 0.05], ["C to 3 Ru; H to 1 Ru; C to 1 Ru (×4); O to 2 Ru", 0.16], ["C to 3 Ru; H to 1 Ru; C to 1 Ru (×4); O to 1 Ru", 0.26], ["C to 2 Ru; C to 1 Ru (×4); O to 2 Ru", 0.33]], "structure_Å": "C1 0.00 0.00 1.62; H2 0.82 0.61 2.09; C3 -0.11 -1.31 2.19; H4 0.65 -1.67 2.89; C5 -1.23 -2.17 1.89; H6 -2.25 -1.65 1.95; C7 -1.24 -3.58 2.22; H8 -0.37 -4.02 2.71; C9 -2.44 -4.36 2.17; H10 -2.37 -5.42 2.48; O11 -3.64 -3.84 2.07; Ru(s) 0.24 -1.57 0.04; Ru(s) -1.12 0.79 0.08; Ru(s) 1.58 0.81 0.03; Ru(s) -2.54 -1.55 0.00; Ru(s) -1.14 -3.95 0.05; Ru(s) -3.87 -3.92 0.02"}, "run_times": ["a search for a fragment's poses with the learned potential PET-MAD (75 atoms): 228 s on 16 vCPUs (AMD EPYC).", "relaxations with a learned potential, and not DFT (75 atoms): 18 s on one shared H100.", "rev-vdW-DF2 relaxation of a slab, 6 runs (64 to 75 atoms): 29 to 104 s each on 16 vCPUs (AMD EPYC).", "rev-vdW-DF2 single point on a slab, with a search for lower electronic states, 4 runs (64 to 75 atoms): 16 to 354 s each on 16 vCPUs (AMD EPYC).", "r²SCAN+rVV10 single point on a slab, with a search for lower electronic states, 2 runs (64 to 75 atoms): 124 to 130 s each on 16 vCPUs (AMD EPYC).", "optB88-vdW single point on a slab, with a search for lower electronic states, 2 runs (64 to 75 atoms): 32 to 61 s each on 16 vCPUs (AMD EPYC).", "RPBE single point on a slab, with a search for lower electronic states, 2 runs (64 to 75 atoms): 24 to 37 s each on 16 vCPUs (AMD EPYC).", "rev-vdW-DF2 force constants of an adsorbate by finite differences in the DFT code, 2 runs (75 atoms): 461 to 617 s each on 16 vCPUs (AMD EPYC)."]}